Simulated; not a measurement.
{"formula": "K2NpZr2S6", "space_group": "C2/m", "property": "Bader charges", "method": {"name": "r²SCAN+rVV10, with Bader's analysis of the density", "program": "our DFT code", "known_error": "In our tests on over 100 crystals, our DFT code's and VASP's mean charges of an element differed by 0.01 e in the median, and by about 0.3 e at most, in perchlorates, where our DFT code's match a calculation with all the electrons."}, "notes": ["A Bader charge is not an oxidation state: in a salt it's usually smaller, and in an alloy it also counts how the atoms share the space.", "Our own script averages the atoms' charges, and gives any maximum of the density on a bond between two like atoms of a non-metal or metalloid to those atoms.", "Electrons between the atoms, as in an electride, count as an atom's unless the density has a maximum there.", "The values leave out spin–orbit coupling.", "The remaining notes are on the crystal's structure and ground state.", "A partly filled 5f shell has several states in r²SCAN, and a calculation can end in one that is up to 0.1 eV per atom above the lowest, with another gap and another ranking of the magnetic orders. In our tests, r²SCAN's volumes for metals with moments on uranium, plutonium or americium ran from 6% too small to 15% too large.", "The ground state's moments on neptunium are the spins alone, without the orbital moments that spin–orbit coupling brings. The real moments on neptunium, and their order, may be quite different, and in many such metals they vanish.", "r²SCAN+rVV10 can give a metal moments that are too large, or that the real one lacks, and can choose the wrong order."], "caution": "The crystal's structure or ground state is in some doubt; see the notes after the results.", "structure": {"cell": {"a": 6.578, "b": 11.491, "c": 7.753, "beta": 106.01}, "sites": [["K", "4g", 0, 0.1631, 0], ["Np", "2c", 0, 0, 0.5], ["Zr", "4h", 0, 0.3338, 0.5], ["S", "4i", 0.2892, 0, 0.2994], ["S", "8j", 0.2395, 0.176, 0.6986]], "relaxed_in": "r²SCAN+rVV10", "starting_structure": "a calculated one from the Alexandria database"}, "values": {"mean_charges_e": {"K": 0.82, "Np": 1.85, "Zr": 2.09, "S": -1.28}, "mean_basin_volumes_Å3": {"K": 21.2, "Np": 20.2, "Zr": 13.1, "S": 31.2}}, "ground_state": {"method": "r²SCAN+rVV10", "program": "our DFT code", "energy_above_hull_meV_per_atom": 30, "magnetic_order": "antiferromagnetic", "kind_of_order_is_decided_in_this_method": false}, "notes_on_the_results": {"notes": ["The basins leave out 2% of the cell, where the density is under 0.001 electrons per bohr³.", "The remaining notes are on the crystal's structure and ground state.", "The magnetic order is undecided, since the lowest states are too close to rank with confidence.", "The ground state's Fermi level lies about 0.3 eV above a gap of about 0.6 eV, with 2 electrons between them for every 22 atoms. DFT can miss strong correlation in the 5f bands of neptunium, so the real states at the Fermi level may be quite different."]}, "run_times": {"this_property": ["Our DFT code, r²SCAN+rVV10 single point with Bader charges (22 atoms, 180 k-points, spin-polarised): 8.1 min on 16 vCPUs (Intel Xeon)."]}}